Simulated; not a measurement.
{"formula": "La8AsTe4S3", "space_group": "R-3m", "property": "plasma frequency and Fermi velocity", "method": {"name": "r²SCAN+rVV10", "program": "The DFT code and BoltzTraP2 26.3.1", "known_error": "In our tests on 28 metals, its plasma frequencies missed the measured ones by 13% in the median and were mostly too high, most of all in the magnets Fe and FeSn, at 1.7 and 2.6 times the measured."}, "notes": ["BoltzTraP2 interpolated the bands from 891 irreducible k-points. The sums over the Fermi surface are at 300 K, without spin–orbit coupling. The plasma frequency is Drude's, unscreened. All electrons are taken to have one mean free path λ, which isn't calculated. Correlations that make electrons heavier are left out."], "values": {"plasma_frequency_eV": 2.39, "rms_fermi_velocity_1e5_m_per_s": 4.2, "resistivity_times_mean_free_path_1e-16_ohm_m2": 39.2, "lowest_plasma_frequency_eV": 1.61, "highest_plasma_frequency_eV": 2.69, "resistivity_times_mean_free_path_along_best_axis_1e-16_ohm_m2": 31.6, "resistivity_times_mean_free_path_along_worst_axis_1e-16_ohm_m2": 75.9}, "structure": {"cell": {"a": 8.672, "c": 22.018}, "sites": [["La", "6c", 0, 0, 0.2629], ["La", "18h", 0.1648, 0.8352, 0.5951], ["As", "3a", 0, 0, 0], ["Te", "3b", 0, 0, 0.5], ["Te", "9d", 0.5, 0, 0.5], ["S", "9e", 0.5, 0, 0]], "relaxed_in": "r²SCAN+rVV10", "starting_structure": "a calculated one from the Alexandria database"}, "ground_state": {"method": "r²SCAN+rVV10", "program": "dft", "energy_above_hull_meV_per_atom": 5, "magnetic_order": "none"}, "notes_on_the_results": {"notes": ["The plasma frequency is 2.69 eV in the ab plane and 1.61 along c, with a root mean square of 2.39. On their own k-mesh, these sums have 0.37 states per eV and atom at the Fermi level.", "The resistivity times λ is 31.6 × 10⁻¹⁶ Ω m² in the ab plane and 75.9 along c, with a harmonic mean of 39.2."]}, "run_times": {"this_property": ["r²SCAN+rVV10 single point with band energies, 9 runs (16 atoms, 100 k-points): from 15 s (bands at 28 k-points) to 1.8 min (bands at 891 k-points) on 16 vCPUs (AMD EPYC), summing to 8.6 min.", "BoltzTraP2, band interpolation and Boltzmann transport, 5 runs (16 atoms, 7 bands): from 2 s (28 irreducible k-points) to 9 s (891 irreducible k-points) on 4 vCPUs (AMD EPYC), summing to 20 s.", "Together these used 2.3 vCPU-hours."]}}